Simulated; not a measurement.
{"formula": "TiSb2", "space_group": "Pnma", "property": "Bader charges", "method": {"name": "r²SCAN, with Bader's analysis of the density", "program": "our DFT code", "known_error": "In our tests on over 100 crystals, our DFT code's and VASP's mean charges of an element differed by 0.01 e in the median, and by about 0.3 e at most, in perchlorates, where our DFT code's match a calculation with all the electrons."}, "notes": ["Sites are numbered by element in the order of the structure's list, and are given only where an element's atoms differ by 0.05 e or more.", "A Bader charge is not an oxidation state: in a salt it's usually smaller, and in an alloy it also counts how the atoms share the space.", "Our own script averages the atoms' charges, and gives any maximum of the density on a bond between two like atoms of a non-metal or metalloid to those atoms.", "Electrons between the atoms, as in an electride, count as an atom's unless the density has a maximum there.", "The values leave out spin–orbit coupling."], "values": {"mean_charges_e": {"Ti": 1.26, "Sb": -0.63}, "charges_of_unlike_sites_e": {"Sb1": -0.74, "Sb2": -0.52}, "mean_basin_volumes_Å3": {"Ti": 11.8, "Sb": 27.0}}, "structure": {"cell": {"a": 7.313, "b": 3.904, "c": 9.229}, "sites": [["Ti", "4c", 0.2447, 0.25, 0.1604], ["Sb", "4c", 0.0589, 0.25, 0.8508], ["Sb", "4c", 0.137, 0.25, 0.4532]], "relaxed_in": "r²SCAN", "starting_structure": "a guess, made by putting other elements into a known structure and scaling its cell"}, "ground_state": {"method": "r²SCAN", "program": "our DFT code", "energy_above_hull_meV_per_atom": 66, "magnetic_order": "none"}, "notes_on_the_results": {"notes": ["The remaining notes are on the crystal's structure and ground state.", "The crystal lies 66 meV per atom above another structure of this formula, a measured one (COD 8100156) in space group I4/mcm."]}, "run_times": {"this_property": ["Our DFT code, r²SCAN single point with Bader charges (12 atoms, 320 k-points): 90 s on 4 vCPUs (Intel Xeon)."]}}